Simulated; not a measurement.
{"film": "PtSi", "face": "PtSi(011)", "precursor": "Pt(CH3)3Cp", "co_reactants": ["SiH3N(CH3)2"], "abbreviations": {"CpH": "cyclopentadiene, C5H6", "Cp": "cyclopentadienyl, C5H5"}, "about": "A calculated cycle of thermal atomic layer deposition (ALD), in growth on one face of the film itself, so it says nothing of nucleation on another material. Its values are calculated, and use a measurement only where they say so. The precursor and the process may never have been tried, and volatility wasn't calculated. * marks an adsorbed species, (g) a gas and (s) a solid. Formulas show which atoms are joined, and no multiple bonds.", "caveat": "In rev-vdW-DF2's tests of this slab with Cl, CO and an adatom, a finer k-mesh than the energies' moved an energy of adsorption by up to 0.02 eV (1.4%), and more held layers by 0.11 eV (9.7%), where the percentages are of those energies' mean size.", "series": ["Thermal ALD on PtSi(011) with SiH3N(CH3)2, in which the metal's precursor changes", "Thermal ALD on PtSi(011) from Pt(CH3)3Cp, in which the co-reactant changes", "Thermal ALD from Pt(CH3)3Cp and SiH3N(CH3)2, in which the film or its face changes"], "conditions": "Pt(CH3)3Cp at 10 Pa for 2 s, then SiH3N(CH3)2 at 100 Pa for 10 s, each followed by 5 s in vacuum.", "method": {"slab": "The slab was cut from the crystal at rev-vdW-DF2's lattice (a = 5.657, b = 3.626, c = 5.967 Å), and is 8.2 Å thick, with its lowest 50% of atoms held and Si outermost. In rev-vdW-DF2 it had the lowest surface energy of 37 endings of 9 low-index faces that aren't polar, each in its smallest cell, at chemical potentials midway between those of the film's equilibria with its two neighbouring solids.", "dft": "Plane-wave PAW DFT in our DFT code. Each adsorbed fragment and each step was calculated alone on a slab about 11 to 14 Å wide. Learned potentials proposed poses and paths, and rev-vdW-DF2 gave the structures and the adsorbates' harmonic vibrations. r²SCAN+rVV10, optB88-vdW and RPBE are single points on those. optB88-vdW is close kin to rev-vdW-DF2, so their agreement shows little. RPBE has no dispersion, and can leave a molecule unbound on those structures, which acts as a false barrier to its landing, so its kinetics means little for bulky precursors.", "network": "The steps were listed by rule: the loss of each ligand, the scissions of small fragments, chosen transfers of H and of ligands, and the ways to volatile products. A step outside that list may be faster. A metal complex or silane that any of our cycles doses is taken only in the pose in which it lands, even where a step makes it on the face. Some have a form that is lower by 0.2 to about 2 eV, so such a step can be far too slow. A larger ligand breaks down only by the one or two routes that a rough search with the learned potential PET-MAD found easiest, and takes H in one order. That choice matters: for one Ru precursor, adding other cycles' carbon fragments cut the growth 7 to 600 times, and the precursor's own deposition thousands of times.", "rates": "Harmonic transition-state theory, on the adsorbates' own modes less a saddle's lowest, with those under 50 cm⁻¹ raised to that, and ideal gases with their full entropy. There's no tunnelling, and equivalent paths count once. Diffusion and a molecule's landing in its adsorbed state are assumed to have no barrier. An atom joins or leaves a solid, with no barrier, as a bare adatom. On a flat face a lone one usually lies well above the solid, so the last ligand may leave more easily at a real step or island. A metal atom can also do so with one of the face's O, as at a kink, and in a further run with one halogen. Either can give etching, which may or may not be real. Where DFT's layers of a compound film's own elements, or of Al or Zn, gather into islands, atoms also pass straight between those and the solids, which can speed etching as well as growth, though a step's values are a lone adatom's. Other atoms first have to leave theirs.", "simulation": "Our own mean-field rate equations, with 15 sites a nm² and nothing fitted to measurements, ran from the clean face for up to 100 cycles. Residues can go on building up for thousands, so even a growth that isn't marked as still changing may later fall, or stop. By-products never return, one with a metal, Si or B but no C or H leaves no faster than its vapour pressure in that functional allows (where it isn't also a reactant, and the calculated solids and 100 Pa of O2 can make it up; RPBE's is often many powers of ten above the others', and can give false etching), and the face keeps its structure. In a cycle, residues stay on top and block the face, and a solid that their chemical potentials favour is only noted. The precursor was also run by itself, on the steps that all its cycles on this face share, and once more with its metal's carbides, nitrides, oxides and phosphides free to grow and one atomic layer of the film within reach. Any carbon of its own can also become graphite, with no barrier, in a third such run, and in no other. In those three its own O, and its N except on a nitride, are crowded as its other fragments are. No other solid has a surface of its own, so the model can miss the growth of an oxide that ends a real window. The cycles ended sooner only where they repeated exactly, or were very slow to integrate. Any others are marked as still changing if their deposit varied by over 5% plus 0.005 atoms a nm² in the last 30, unless they swing. A swing's mean can depend on the time steps. The metal and each calculated compound of the film's two elements can grow, with no barrier to nucleation or to mixing, though a bare metal atom reaches a compound only through its pure solid, and one atomic layer of the earlier film can react in each cycle, or in the whole of a reactant's run by itself. Many windows rest on that depth. Pt2Si3 is left out, as it's unstable to PtSi and Si at 300 °C in all four functionals. Si or B that nothing takes up stays adsorbed, so its dose limits itself by assumption. Bare foreign adatoms that are under 1e-20 a site name no solid, unless the face also holds islands of them, or bare carbon chains.", "crowding": "A fragment's binding weakens as in DFT's layers of it, or of one with the same two or more atoms other than H, and steeply beyond the densest, which a small cell can make too sharp for a large ligand. Any other, and NH3, is raised by the layer's spreading pressure times its van der Waals footprint, and if it's volatile by at most its binding. Any attraction in DFT's layers is left out, unless single atoms gather into islands. A gas with a calculated vapour pressure counts as volatile above 1e-4 Pa, a sharp switch that can itself start or stop the growth. Only this cycle's own layers lend their curves, so another cycle on this face may crowd the same fragment differently. A molecule that may lie on top of the layer takes almost no room, so one that evaporates slowly can pile up past a layer. A metal complex's saddle is raised as its reactants are, and any other by the mean of its two sides. There are no hydrogen bonds between unlike species, so NH3 and H2O are hindered too much. In 5678 of our rev-vdW-DF2 calculations of a fragment or a saddle in a layer of another, made after this rule was chosen, the mean rise was 0.52 eV, and 0.80 eV by this rule, whose mean error was 0.50 eV (77% of the rises' mean size). 40% of those layers were of O, CO, Cl or F, and 75% on pure metals. A full layer can jam, since a step's products need their whole size in it, which can give a false lack of growth. Growth can be very sensitive to those sizes: making one residue 7% smaller cut one cycle's a hundredfold, and giving fragments that differ only in H their own sizes, in place of one, moved some onsets by over 200 K, in several functionals alike. The model also assumes that H crowds only H, that bare metal atoms crowd only each other, that a co-reactant's own O, N, halogen, Si, B, Al or Zn species crowd only each other (but for O beside a halide or oxide precursor), and that all the rest crowd each other. In DFT's layers those groups do crowd each other. The assumption stands in for a real layer's defects and for reactions on top of it, so the groups' amounts can add up to more than a real face holds. One further run has a single group. Where a layer was calculated in two cells, and its lone fragment binds more strongly in the wider one than in the narrower, that gain is left out, as is any smaller repulsion."}, "checks_against_measurements": ["This model missed our pass mark against published processes (70% of each outcome right, and temperatures within 50 K, better than guessing their median and 75% in order). So did an earlier version, whose cases guided its changes. It ran at its own doses, on flat faces, and is fitted to no case, but wasn't built blind to any. Growth counted, self-limited or not, at any temperature that the paper tried, unless one foreign solid stayed favoured. The figures are rev-vdW-DF2's. Its new cases are too few for a pass. Of 6 processes that grew the metal, it grew it in 3, but all of those are just old cases with one more dose. In 6 that grew an oxide or a nitride, it grew no metal, but nothing else either. For 7 precursors, its temperatures of decomposition were a mean 219 K from the published ones (42% of the absolute temperature; +162 K with its sign), or 120 K (23%; +40 K) if their carbon can become graphite, against 85 K for guessing their median. Many of the published ones are only upper bounds, and one is disputed. On the old cases, which are no test of the changes, it grew the metal in 19 of the 24 that did (RPBE in 4, and rev-vdW-DF2 in 2 if every adsorbate crowds every other), and wrongly in 3 of the 11 that didn't. It was off by 78 K (16%; +58 K) in 18 lowest reported temperatures of growth, against 47 K for guessing, and by 267 K (50%; +255 K) in 8 of decomposition, or 126 K (24%; +37 K) with graphite, against 86 K. Temperatures outside 50 to 650 °C count as those ends, and without graphite 9 of the 15 precursors didn't decompose below 650 °C. Most of the processes that grew the metal burn the ligands of Ru, Rh or Ir, and none confirms the model's growth from a chloride, or of a silicide or an aluminide.", "Against the tabulated enthalpies of 26 whole reactions of 12 precursors (halides, carbonyls and RuO₄), for each molecule of precursor, the mean absolute error was 1.57 eV (47% of the mean size) in rev-vdW-DF2, 1.59 (47%) in r²SCAN+rVV10, 1.94 (57%) in optB88-vdW and 1.76 (52%) in RPBE. Every one was too far uphill in every method, so the methods' spread doesn't show this error. VASP repeated three of them in all but RPBE, and was a further 0.05 to 0.36 eV uphill (2% to 13% of the error). In rev-vdW-DF2, 93 differences between them of over 0.3 eV (5.1 on average) were 15% off, and 95% had the right sign. So rev-vdW-DF2 missed our pass mark (0.5 eV and 15%). For 3 that burn two precursors' ligands, the mean absolute error was 5.53 eV (8.9% of the mean size) in rev-vdW-DF2, 4.46 (7.1%) in r²SCAN+rVV10, 5.67 (9.1%) in optB88-vdW and 4.88 (7.8%) in RPBE. So rev-vdW-DF2 missed our pass mark (the same).", "Against 15 barriers of small molecules on Ru, Rh, Ir and NiAl, derived from measurements (three are those of functionals that match molecular beams, one of them RPBE), the mean absolute error was 0.41 eV (46% of the mean size) in rev-vdW-DF2, 0.50 (55%) in r²SCAN+rVV10, 0.35 (39%) in optB88-vdW and 0.16 (18%) in RPBE. On average rev-vdW-DF2 put the 7 from the gas 0.56 eV (77%) too low, the 5 splittings on the surface 0.29 eV (31%) too low and the 3 recombinations 0.28 eV (22%) too high. In rev-vdW-DF2, 29 differences between them of over 0.2 eV (0.87 on average) were 58% off, and 86% had the right sign. So rev-vdW-DF2 missed our pass mark (0.2 eV and 25%, with differences under 50% off and 85% right in sign). RPBE met it. Trends between faces are barely tested. No measured case had a halogen, a precursor or a large ligand, or was on Mo or a silicide.", "Against 9 binding energies of H, O and small molecules on Ru, Rh and Ir, derived from measurements, the mean absolute error was 0.33 eV (29% of the mean size) in rev-vdW-DF2, 0.49 (43%) in r²SCAN+rVV10, 0.33 (29%) in optB88-vdW and 0.29 (25%) in RPBE. In rev-vdW-DF2, all of them were too strong. RPBE's error is mostly that of NH₃ and two alkanes, which it binds too weakly or not at all. In rev-vdW-DF2, 7 differences between them of over 0.2 eV (0.61 on average) were 25% off, and 100% had the right sign. So rev-vdW-DF2 missed our pass mark (0.2 eV and 25%, with differences under 50% off and 85% right in sign). Trends between faces are barely tested. No measured case had a halogen, a precursor or a large ligand, or was on Mo or a compound."], "this_network": {"fragments": 91, "steps": {"with a saddle": 134, "with no saddle on their lowest proposed path": 3, "with an estimated top": 4}, "layers": 17}, "how_steps_are_given": "Each functional's list is the reaction energy and the barrier (electronic, in eV), and log10 of the rate constant per second at 200, 300 and 400 °C. All are for the bare face, and count from reactants that lie apart, so crowding changes them. A rate is the constant times each reactant's coverage, and a landing's is for one site at its dose's pressure. The bonds and the prefactor are rev-vdW-DF2's, and the prefactor goes with the electronic barrier at 300 °C. The lists of fastest steps rank only scissions, chosen transfers and desorption, and not additions or most other reverse steps, which may be faster.", "cycle": {"simulation": "rev-vdW-DF2's at 400 °C", "outcome": "no growth of PtSi, with solid C favoured", "route": "A closed route for one unit of film, which doesn't run at any useful rate. It's pieced together from the commonest steps in any of that simulation's cycles, with a preference for taking up a co-reactant and for ordinary by-products.", "net": {"reaction": "Pt(CH3)3Cp(g) + SiH3N(CH3)2(g) → PtSi(s) + CpH(g) + CH3NCH2(g) + 3/2 C2H4(g) + 3 H2(g)", "electronic energy, and free energy at 200, 300 and 400 °C with each gas at 1 bar, in eV": {"rev-vdW-DF2": [0.17, -3.0, -3.56, -4.11], "r²SCAN+rVV10": [0.51, -2.67, -3.22, -3.77], "optB88-vdW": [0.26, -2.91, -3.47, -4.02], "RPBE": [-0.05, -3.22, -3.77, -4.33]}, "agreement": "The functionals agree on the sign at 300 °C, where they differ by up to 0.55 eV, or 16% of its mean size.", "by_other_methods": {"about": "Enthalpy at 298 K, partly from measurement. The gases and the solid's free atoms are in each method, in Gaussians, with rev-vdW-DF2's vibrations. The atoms condense by their elements' measured enthalpies of sublimation (CRC Handbook, 2000), and a compound forms from its elements in rev-vdW-DF2. It has no spin–orbit coupling, whose lowering of a heavy atom would put deposition further downhill. No rate or simulation uses it. Against the tabulated enthalpies of 12 reductions of gaseous halides and oxides by H₂, the mean absolute error was 0.46 eV (20% of the mean size) in ωB97M-V, 0.55 (23%) in ωB97M(2) and 0.35 (15%) in CCSD(T). So ωB97M-V missed our pass mark (0.5 eV and 15%). On the 26 reactions by which the slabs' methods were checked, the mean absolute error was 0.72 eV (21% of the mean size) in ωB97M-V, 0.85 (25%) in ωB97M(2) and 0.32 (9.4%) in CCSD(T). On the 3 that burn ligands, the mean absolute error was 1.68 eV (2.7% of the mean size) in ωB97M-V, 1.68 (2.7%) in ωB97M(2) and 0.32 (2.1%) in CCSD(T) (on the 1 that gave a value). No scored case had Rh or Ir.", "enthalpy_at_25_°C_eV": {"CCSD(T)": -0.4, "ωB97M-V": -0.55, "ωB97M(2)": 0.0}}}, "doses": [{"dose": "Pt(CH3)3Cp", "sum": "Pt(CH3)3Cp(g) + Si* → PtSi(s) + cyclo[CCCHCHCH]* + 3/2 C2H4(g) + 5/2 H2(g)", "steps": [{"step": "Pt(CH3)3Cp(g) → Pt(CH3)3(Cp)*", "rev-vdW-DF2": [-0.83, 0.0, 3.7, 3.6, 3.6], "r²SCAN+rVV10": [-1.06, 0.0, 3.7, 3.6, 3.6], "optB88-vdW": [-0.91, 0.0, 3.7, 3.6, 3.6], "RPBE": [0.12, 0.12, -3.1, -2.6, -2.3]}, {"step": "Pt(CH3)3(Cp)* → Pt(CH3)2(Cp)* + CH3*", "rev-vdW-DF2": [-2.98, 0.38, 8.5, 9.2, 9.6], "r²SCAN+rVV10": [-3.38, 0.42, 8.1, 8.8, 9.3], "optB88-vdW": [-2.93, 0.36, 8.8, 9.4, 9.8], "RPBE": [-2.26, 0.52, 7.0, 7.9, 8.6], "bonds_at_the_saddle": "Pt–C 2.32 Å", "log10_prefactor": 12.5}, {"step": "Pt(CH3)2(Cp)* → Pt(CH3)2* + (Cp)*", "rev-vdW-DF2": [-0.56, 0.25, 10.6, 11.0, 11.3], "r²SCAN+rVV10": [-0.66, 0.24, 10.7, 11.1, 11.4], "optB88-vdW": [-0.49, 0.28, 10.3, 10.7, 11.1], "RPBE": [-1.01, 0.26, 10.4, 10.9, 11.2], "bonds_at_the_saddle": "Pt–C 2.69 Å", "log10_prefactor": 13.2}, {"step": "(Cp)* → cyclo[CCHCHCHCH]* + H*", "note": "Its lowest proposed path had no saddle. Any further barrier is the height of a pose on that path over the lowest one.", "rev-vdW-DF2": [-0.09, 0.4, 2.7, 4.4], "r²SCAN+rVV10": [-0.19, -0.6, 1.9, 3.7], "optB88-vdW": [-0.17, 1.36, 0.5, 2.8, 4.5], "RPBE": [-0.25, 1.22, 2.0, 4.1, 5.5], "log10_prefactor": 14.8}, {"step": "cyclo[CCHCHCHCH]* → cyclo[CCCHCHCH]* + H*", "rev-vdW-DF2": [0.07, 1.33, 0.5, 2.7, 4.2], "r²SCAN+rVV10": [-0.05, 1.39, -0.2, 2.1, 3.8], "optB88-vdW": [0.07, 1.39, -0.2, 2.1, 3.8], "RPBE": [-0.06, 1.26, 1.1, 3.2, 4.7], "bonds_at_the_saddle": "C–H 1.62 Å", "log10_prefactor": 14.3}, {"step": "Pt(CH3)2* → Pt(CH3)* + CH3*", "rev-vdW-DF2": [-0.85, 0.0, 12.8, 12.8, 12.8], "r²SCAN+rVV10": [-0.98, 0.0, 13.0, 13.1, 13.1], "optB88-vdW": [-0.86, 0.0, 13.0, 13.1, 13.0], "RPBE": [-0.94, 0.0, 13.0, 13.0, 13.0], "bonds_at_the_saddle": "Pt–C 3.02 Å", "log10_prefactor": 12.8}, {"step": "Pt(CH3)* → Pt* + CH3*", "rev-vdW-DF2": [-0.53, 0.36, 8.0, 8.7, 9.1], "r²SCAN+rVV10": [-0.62, 0.33, 8.4, 9.0, 9.4], "optB88-vdW": [-0.53, 0.32, 8.4, 9.0, 9.4], "RPBE": [-0.22, 0.46, 7.0, 7.8, 8.4], "bonds_at_the_saddle": "Pt–C 2.85 Å", "log10_prefactor": 11.8}, {"step": "CH3* → CH2* + H*", "times": "3", "rev-vdW-DF2": [0.87, 1.88, -6.5, -3.2, -0.9], "r²SCAN+rVV10": [0.83, 2.0, -7.8, -4.3, -1.8], "optB88-vdW": [0.9, 1.95, -7.2, -3.8, -1.4], "RPBE": [1.0, 2.07, -8.6, -4.9, -2.3], "bonds_at_the_saddle": "C–H 1.79 Å", "log10_prefactor": 13.3}, {"step": "2 CH2* → C2H4*", "times": "3/2", "rev-vdW-DF2": [-1.33, 0.98, 4.3, 6.1, 7.3], "r²SCAN+rVV10": [-1.36, 1.03, 3.7, 5.6, 6.9], "optB88-vdW": [-1.36, 0.9, 5.1, 6.7, 7.9], "RPBE": [-1.52, 0.82, 5.9, 7.4, 8.4], "bonds_at_the_saddle": "C–C 2.93 Å", "log10_prefactor": 14.6}, {"step": "C2H4* → C2H4(g)", "times": "3/2", "rev-vdW-DF2": [1.8, 1.8, -1.3, 1.9, 4.1], "r²SCAN+rVV10": [2.14, 2.14, -4.9, -1.1, 1.6], "optB88-vdW": [1.76, 1.76, -0.9, 2.2, 4.4], "RPBE": [1.32, 1.32, 3.8, 6.1, 7.7], "log10_prefactor": 17.7}, {"step": "2 H* → H2*", "times": "5/2", "rev-vdW-DF2": [1.23, 1.66, -3.5, -0.6, 1.4], "r²SCAN+rVV10": [1.59, 1.9, -6.1, -2.7, -0.3], "optB88-vdW": [1.2, 1.7, -4.0, -1.0, 1.1], "RPBE": [1.2, 1.7, -3.9, -0.9, 1.2], "bonds_at_the_saddle": "H–H 0.98 Å", "log10_prefactor": 14.0}, {"step": "H2* → H2(g)", "times": "5/2", "rev-vdW-DF2": [0.05, 0.05, 11.8, 11.7, 11.6], "r²SCAN+rVV10": [0.05, 0.05, 11.8, 11.8, 11.7], "optB88-vdW": [0.07, 0.07, 11.6, 11.5, 11.5], "RPBE": [-0.01, 0.0, 12.4, 12.3, 12.1], "log10_prefactor": 12.2}, {"step": "Pt* → Pt(s)", "reaction_energy_eV": {"rev-vdW-DF2": -0.51, "r²SCAN+rVV10": -0.51, "optB88-vdW": -0.49, "RPBE": -0.42}}, {"step": "Pt(s) + Si* → PtSi(s)", "reaction_energy_eV": {"rev-vdW-DF2": -1.54, "r²SCAN+rVV10": -1.6, "optB88-vdW": -1.52, "RPBE": -1.53}}]}, {"dose": "SiH3N(CH3)2", "sum": "SiH3N(CH3)2(g) + cyclo[CCCHCHCH]* → CpH(g) + CH3NCH2(g) + 1/2 H2(g) + Si*", "steps": [{"step": "SiH3N(CH3)2(g) → SiH3N(CH3)2*", "rev-vdW-DF2": [-1.39, 0.0, 5.0, 4.9, 4.9], "r²SCAN+rVV10": [-1.63, 0.0, 5.0, 4.9, 4.9], "optB88-vdW": [-1.43, 0.0, 5.0, 4.9, 4.9], "RPBE": [-0.31, 0.0, 2.2, 1.9, 1.7]}, {"step": "SiH3N(CH3)2* → SiH2N(CH3)2* + H*", "note": "Its top is the highest of several saddles.", "rev-vdW-DF2": [-1.08, 0.34, 8.7, 9.3, 9.7], "r²SCAN+rVV10": [-1.25, 0.34, 8.7, 9.3, 9.7], "optB88-vdW": [-1.0, 0.42, 7.8, 8.5, 9.1], "RPBE": [-1.04, 0.47, 7.3, 8.1, 8.7], "bonds_at_the_saddle": "Si–H 1.60 Å", "log10_prefactor": 12.3}, {"step": "SiH2N(CH3)2* → N(CH3)2* + SiH2*", "rev-vdW-DF2": [0.15, 0.54, 8.1, 9.0, 9.7], "r²SCAN+rVV10": [0.06, 0.63, 7.1, 8.2, 9.0], "optB88-vdW": [0.14, 0.55, 7.9, 8.9, 9.6], "RPBE": [-0.07, 0.54, 8.1, 9.0, 9.7], "bonds_at_the_saddle": "N–Si 2.56 Å", "log10_prefactor": 13.8}, {"step": "N(CH3)2* → CH3NCH2* + H*", "rev-vdW-DF2": [0.02, 0.76, 5.2, 6.4, 7.3], "r²SCAN+rVV10": [-0.12, 0.76, 5.3, 6.5, 7.3], "optB88-vdW": [0.04, 0.81, 4.8, 6.0, 6.9], "RPBE": [0.0, 0.86, 4.2, 5.5, 6.5], "bonds_at_the_saddle": "C–H 1.67 Å", "log10_prefactor": 13.1}, {"step": "CH3NCH2* → CH3NCH2(g)", "rev-vdW-DF2": [1.97, 1.97, -2.6, 0.8, 3.3], "r²SCAN+rVV10": [2.29, 2.29, -6.1, -2.0, 0.8], "optB88-vdW": [1.97, 1.97, -2.7, 0.8, 3.2], "RPBE": [1.31, 1.31, 4.3, 6.6, 8.1], "log10_prefactor": 18.1}, {"step": "SiH2* → SiH* + H*", "rev-vdW-DF2": [-0.39, 0.61, 7.3, 8.3, 9.0], "r²SCAN+rVV10": [-0.42, 0.65, 6.9, 8.0, 8.7], "optB88-vdW": [-0.35, 0.68, 6.6, 7.7, 8.5], "RPBE": [-0.4, 0.62, 7.3, 8.3, 9.0], "bonds_at_the_saddle": "Si–H 1.89 Å", "log10_prefactor": 13.7}, {"step": "SiH* → Si* + H*", "rev-vdW-DF2": [-0.32, 0.44, 9.1, 9.8, 10.3], "r²SCAN+rVV10": [-0.53, 0.49, 8.6, 9.4, 9.9], "optB88-vdW": [-0.29, 0.46, 8.8, 9.6, 10.1], "RPBE": [-0.44, 0.46, 8.8, 9.6, 10.1], "bonds_at_the_saddle": "Si–H 1.93 Å", "log10_prefactor": 13.6}, {"step": "cyclo[CCCHCHCH]* + H* → cyclo[CCHCHCHCH]*", "rev-vdW-DF2": [-0.07, 1.25, 0.1, 2.4, 3.9], "r²SCAN+rVV10": [0.05, 1.44, -1.9, 0.7, 2.5], "optB88-vdW": [-0.07, 1.31, -0.6, 1.8, 3.5], "RPBE": [0.06, 1.32, -0.6, 1.8, 3.4], "bonds_at_the_saddle": "C–H 1.62 Å", "log10_prefactor": 13.4}, {"step": "cyclo[CCHCHCHCH]* + H* → (Cp)*", "note": "Its lowest proposed path had no saddle. Any further barrier is the height of a pose on that path over the lowest one.", "rev-vdW-DF2": [0.09, -2.1, 0.5, 2.3], "r²SCAN+rVV10": [0.19, 1.66, -4.2, -1.2, 0.9], "optB88-vdW": [0.17, 1.53, -2.9, -0.1, 1.8], "RPBE": [0.25, -2.2, 0.4, 2.3], "log10_prefactor": 13.3}, {"step": "(Cp)* + H* → CpH*", "rev-vdW-DF2": [-0.33, 1.12, 1.6, 3.6, 5.1], "r²SCAN+rVV10": [-0.27, 1.29, -0.2, 2.1, 3.8], "optB88-vdW": [-0.38, 1.12, 1.6, 3.7, 5.1], "RPBE": [-0.28, 1.11, 1.8, 3.8, 5.2], "bonds_at_the_saddle": "C–H 1.36 Å", "log10_prefactor": 13.5}, {"step": "CpH* → CpH(g)", "rev-vdW-DF2": [2.18, 2.18, -4.1, -0.2, 2.5], "r²SCAN+rVV10": [2.59, 2.59, -8.4, -3.8, -0.5], "optB88-vdW": [2.17, 2.17, -4.0, -0.1, 2.5], "RPBE": [1.18, 1.18, 6.6, 8.6, 10.0], "log10_prefactor": 19.0}, {"step": "2 H* → H2*", "times": "1/2", "values": "as above"}, {"step": "H2* → H2(g)", "times": "1/2", "values": "as above"}]}]}, "competing_reactions": {"fastest_steps_of_each_reactant_and_ligand": {"Pt(CH3)3(Cp)*": [{"step": "Pt(CH3)3(Cp)* → Pt(CH3)3Cp(g)", "rev-vdW-DF2": [0.83, 0.83, 9.7, 11.0, 11.9], "r²SCAN+rVV10": [1.06, 1.06, 7.2, 9.0, 10.2], "optB88-vdW": [0.91, 0.91, 8.8, 10.3, 11.3], "RPBE": [-0.12, 0.0, 13.0, 13.1, 13.1], "log10_prefactor": 18.3}, {"step": "Pt(CH3)3(Cp)* → Pt(CH3)2(Cp)* + CH3*", "values": "as above"}, {"step": "Pt(CH3)3(Cp)* → Pt(cyclo[CCHCHCHCH])(CH3)3* + H*", "rev-vdW-DF2": [-1.56, 0.64, 6.9, 7.9, 8.5], "r²SCAN+rVV10": [-1.93, 0.65, 6.9, 7.8, 8.5], "optB88-vdW": [-1.61, 0.68, 6.5, 7.5, 8.2], "RPBE": [-0.95, 0.96, 3.6, 5.1, 6.1], "bonds_at_the_saddle": "C–H 1.52 Å", "log10_prefactor": 13.5}], "SiH3N(CH3)2*": [{"step": "SiH3N(CH3)2* → SiH2N(CH3)2* + H*", "values": "as above"}, {"step": "SiH3N(CH3)2* → N(CH3)2* + SiH3*", "rev-vdW-DF2": [-0.66, 0.46, 8.1, 8.9, 9.5], "r²SCAN+rVV10": [-0.78, 0.49, 7.8, 8.6, 9.2], "optB88-vdW": [-0.66, 0.52, 7.5, 8.4, 9.0], "RPBE": [-1.0, 0.53, 7.4, 8.3, 9.0], "bonds_at_the_saddle": "N–Si 2.02 Å", "log10_prefactor": 12.9}, {"step": "SiH3N(CH3)2* → SiH3N(CH3)2(g)", "rev-vdW-DF2": [1.39, 1.39, 4.3, 6.6, 8.2], "r²SCAN+rVV10": [1.63, 1.63, 1.7, 4.5, 6.4], "optB88-vdW": [1.43, 1.43, 3.8, 6.3, 7.9], "RPBE": [0.31, 0.31, 13.0, 13.1, 13.1], "log10_prefactor": 18.8}], "CH3*": [{"step": "CH3* → CH2* + H*", "values": "as above"}, {"step": "CH3* → CH3(g)", "rev-vdW-DF2": [3.03, 3.03, -14.7, -9.3, -5.6], "r²SCAN+rVV10": [3.08, 3.08, -15.2, -9.8, -6.0], "optB88-vdW": [2.99, 2.99, -14.3, -9.0, -5.3], "RPBE": [2.65, 2.65, -10.7, -6.0, -2.8], "log10_prefactor": 17.3}], "(Cp)*": [{"step": "(Cp)* → cyclo[CCHCHCHCH]* + H*", "values": "as above"}, {"step": "(Cp)* → CHCHCHCHCH*", "rev-vdW-DF2": [0.3, 1.79, -4.5, -1.2, 1.1], "r²SCAN+rVV10": [0.24, 1.89, -5.5, -2.1, 0.4], "optB88-vdW": [0.15, 1.66, -3.1, -0.1, 2.0], "RPBE": [0.26, 1.69, -3.4, -0.3, 1.8], "bonds_at_the_saddle": "C–C 2.33 Å", "log10_prefactor": 14.5}]}, "the_precursor_alone": {"about": "One dose and purge of the precursor on the clean face at 400 °C, in rev-vdW-DF2's simulation.", "gases_given_off_less_taken_up_per_nm2": {"H2(g)": 1.2, "Pt(CH3)3Cp(g)": -1.1, "C2H4(g)": 0.39, "CpH(g)": 0.13}, "left_on_each_nm2": {"CH3*": 2.6, "cyclo[CCCHCHCH]*": 1.0, "H*": 0.15}, "one_of_its_routes": "5 PtSi(s) + Pt(CH3)3Cp(g) → Pt6Si5(s) + cyclo[CCCHCHCH]* + H2(g) + 3 CH3*", "steps": [{"step": "Pt(CH3)3Cp(g) → Pt(CH3)3(Cp)*", "values": "as above"}, {"step": "Pt(CH3)3(Cp)* → Pt(CH3)2(Cp)* + CH3*", "values": "as above"}, {"step": "Pt(CH3)2(Cp)* → Pt(CH3)2* + (Cp)*", "values": "as above"}, {"step": "(Cp)* → cyclo[CCHCHCHCH]* + H*", "values": "as above"}, {"step": "cyclo[CCHCHCHCH]* → cyclo[CCCHCHCH]* + H*", "values": "as above"}, {"step": "Pt(CH3)2* → Pt(CH3)* + CH3*", "values": "as above"}, {"step": "Pt(CH3)* → Pt* + CH3*", "values": "as above"}, {"step": "2 H* → H2*", "values": "as above"}, {"step": "H2* → H2(g)", "values": "as above"}, {"step": "Pt* → Pt(s)", "values": "as above"}, {"step": "6 PtSi(s) → Pt6Si5(s) + Si*", "reaction_energy_eV": {"rev-vdW-DF2": 0.8, "r²SCAN+rVV10": 0.7, "optB88-vdW": 0.73, "RPBE": 0.7}}, {"step": "Pt(s) + Si* → PtSi(s)", "values": "as above"}]}, "by_thermodynamics": {"about": "Each reactant's most favourable overall reaction by itself or with the film, whatever its rate, among the calculated solids and this network's gases, by rev-vdW-DF2's free energy at 300 °C.", "Pt(CH3)3Cp": {"reaction": "PtSi(s) + Pt(CH3)3Cp(g) → Pt2Si(s) + 9/2 C(s) + 7/2 CH4(g)", "electronic energy, and free energy at 200, 300 and 400 °C with each gas at 1 bar, in eV": {"rev-vdW-DF2": [-5.64, -6.93, -7.18, -7.41], "r²SCAN+rVV10": [-5.93, -7.22, -7.47, -7.7], "optB88-vdW": [-5.72, -7.01, -7.25, -7.49], "RPBE": [-5.15, -6.45, -6.69, -6.92]}, "agreement": "The functionals agree on the sign at 300 °C, where they differ by up to 0.78 eV, or 11% of its mean size."}, "SiH3N(CH3)2": {"reaction": "SiH3N(CH3)2(g) → 1/4 Si3N4(s) + 1/4 SiC(s) + H2(g) + 7/4 CH4(g)", "electronic energy, and free energy at 200, 300 and 400 °C with each gas at 1 bar, in eV": {"rev-vdW-DF2": [-2.97, -3.84, -4.0, -4.16], "r²SCAN+rVV10": [-3.24, -4.11, -4.27, -4.43], "optB88-vdW": [-3.0, -3.87, -4.04, -4.19], "RPBE": [-2.63, -3.5, -3.66, -3.82]}, "agreement": "The functionals agree on the sign at 300 °C, where they differ by up to 0.61 eV, or 15% of its mean size."}}, "decomposition_in_the_gas": {"method": "Single points in Gaussian bases in our DFT code, on PBE0-D3(BJ) structures, for the single steps that a search with the learned potential OrbMol-v2 found likeliest. Saddles have transition-state theory's rates, and bonds that break without one a ceiling, from rejoining at every collision. The rates are for 10 Pa of the vapour in 100 Pa of N2, and are forward ones alone, so less is lost where the products rejoin. Surfaces, chains and routes of several steps aren't counted, and can be far faster. Against 5 measured rates of silanes' and aluminium alkyls' eliminations at high pressure, the rates were off by a mean factor of 18.1 in ωB97M-V, 19.8 in PBE0-D3(BJ) and 86.0 in r²SCAN-D4. As free-energy barriers, in ωB97M-V, 8 differences between them of over 0.2 eV (0.68 on average) were 29% off, and 100% had the right sign. So ωB97M-V missed our pass mark (tenfold, with differences under 50% off and 85% right in sign). No transition metal's rate was checked, nor the slowing at low pressure. These rates aren't in the simulation.", "Pt(CH3)3Cp": {"fastest_at_400_°C": "Pt(CH3)3Cp → Pt(CH3)2Cp + CH3", "doubts": ["The total lacks Pt(CH3)3Cp → Pt(cyclo[CCHCHCHCH])(CH3)2 + CH4, which has no rate but may be faster."], "log10 of a ceiling on the calculated channels' forward rate per second at 200, 300 and 400 °C": {"ωB97M-V": [-4.9, -0.8, 2.1], "PBE0-D3(BJ)": [-4.5, -0.5, 2.4], "r²SCAN-D4": [-3.4, 0.5, 3.2], "ωB97M(2)": [-6.5, -2.1, 1.0], "CCSD(T)": [-6.0, -1.7, 1.3]}}, "SiH3N(CH3)2": {"fastest_at_400_°C": "SiH3N(CH3)2 → SiHN(CH3)2 + H2", "log10 of the calculated channels' forward rate per second at 200, 300 and 400 °C": {"ωB97M-V": [-14.8, -9.8, -6.3], "PBE0-D3(BJ)": [-13.4, -8.7, -5.3], "r²SCAN-D4": [-12.9, -8.3, -4.9], "ωB97M(2)": [-15.8, -10.6, -7.0], "CCSD(T)": [-15.0, -10.0, -6.5]}}}}, "simulated_growth": {"about": "Simulated every 25 °C. Growth is the metal's atoms a nm² in the last cycle, and counts from 0.15. It's unlimited, as in chemical vapour deposition, if it's over 30 or if a dose of the precursor by itself still deposits over a quarter as much after 200 to 1,900 s of it, on the shared steps, which lack any traps or routes that this cycle's add. That deposit may then still be changing, by tenfold or more. What one reactant deposits otherwise is named at about that share, and etching is a net loss of the metal. Such rates assume an endless supply of gas. Self-limited growth needn't be saturated, since the cycle may clear the residues that stop a reactant by itself. A window is where growth is self-limited, the metal's share of the deposit is within 9 at.% of the film's, the precursor doesn't go on depositing with its residues, and no foreign solid is named. One is named only if it's favoured at the end of every dose (in unlimited growth, of the precursor's), among the elements and the incomplete set of compounds, nearly all binary, that were calculated. The face also has to hold over one atom a nm² of each of its foreign elements, even if only in whole ligands, so a solid may be favoured within a window too. Of several, the one that gains most for each of its atoms is named, though another may be more stable. All four functionals put every checked deposition from a halide, a carbonyl or RuO4 too far uphill, by about half of its enthalpy's mean size, so a lack of growth, or etching, may be false even where they agree.", "doubt": "The precursor's carbon has no sink in the model's main runs, so any that stays shuts the face, and limits the growth by assumption. A lack of deposition by the precursor alone, or a window's upper end, is therefore no sign that it's stable. In the other limit, if its carbon can also become graphite with no barrier, which may be too easy, the precursor alone first goes on depositing at 650 °C in rev-vdW-DF2. Only bare C atoms and chains become graphite, so any other fragments can jam the face, and delay that by over 100 K. Near or below the simulated amounts of Si*, DFT's layers rebuild the face or react, so their saturation is unsure, and a real face may go on reacting.", "rev-vdW-DF2": {"outcomes": {"50 to 175 °C": "no growth of PtSi", "200 to 650 °C": "no growth of PtSi, with solid C favoured"}, "°C": [100, 150, 200, 250, 300, 350, 400], "Pt in a cycle": [0, 0, 0, 0, 0.0079, 0.014, 0.0083], "Si in a cycle": [0, 0, 0, 0, 0.0079, 0.014, 0.0083], "Pt from the precursor alone, with no sink for its carbon": [0, 0, 0, 0, 0, 0.016, 0.0087], "Pt from the precursor alone, if its residues can form solids, and its carbon graphite, with no barrier": [0, 0, 0, 0, 0, 0.016, 0.0087], "still_changing_in_the_last_cycle": "350 and 500 to 575 °C", "C left in broken ligands by its first dose": [0.9, 2.4, 4.0, 4.4, 4.6, 4.6, 5.0], "at_400_°C_where_the_cycles_give_no_growth": {"left_on_each_nm2": {"Si*": 16, "cyclo[CCCHCHCH]*": 3.2}, "most_limiting_step": "The face is still slowly filling with C, of which the doses remove less than they bring."}}, "r²SCAN+rVV10": {"outcomes": {"50 to 200 °C": "no growth of PtSi", "225 to 300 °C": "no growth of PtSi, with solid SiC favoured", "325 to 650 °C": "no growth of PtSi, with solid C favoured"}, "°C": [100, 150, 200, 250, 300, 350, 400], "Pt in a cycle": [0, 0, 0, 0, 0, 0.02, 0.0079], "Si in a cycle": [0, 0, 0, 0, 0, 0.02, 0.0079], "Pt from the precursor alone, with no sink for its carbon": [0, 0, 0, 0, 0, 0.013, 0.022], "Pt from the precursor alone, if its residues can form solids, and its carbon graphite, with no barrier": [0, 0, 0, 0, 0, 0.013, 0.022], "still_changing_in_the_last_cycle": "375 to 425 °C", "C left in broken ligands by its first dose": [2.5, 4.2, 5.8, 5.3, 5.0, 5.1, 5.2], "at_400_°C_where_the_cycles_give_no_growth": {"left_on_each_nm2": {"Si*": 16, "cyclo[CCCHCHCH]*": 3.8, "H*": 0.24}, "most_limiting_step": "The face is still slowly filling with C, of which the doses remove less than they bring."}}, "optB88-vdW": {"outcomes": {"50 to 200 °C": "no growth of PtSi", "225 to 650 °C": "no growth of PtSi, with solid C favoured"}, "°C": [100, 150, 200, 250, 300, 350, 400], "Pt in a cycle": [0, 0, 0, 0, 0.0082, 0.023, 0.0071], "Si in a cycle": [0, 0, 0, 0, 0.0082, 0.023, 0.0071], "Pt from the precursor alone, with no sink for its carbon": [0, 0, 0, 0, 0, 0.021, 0.0077], "Pt from the precursor alone, if its residues can form solids, and its carbon graphite, with no barrier": [0, 0, 0, 0, 0, 0.021, 0.0077], "still_changing_in_the_last_cycle": "350 and 525 to 650 °C", "earlier_cycles_that_did_grow_where_the_last_doesn't,_if_ten_or_more": {"375 °C": 10, "400 °C": 13}, "C left in broken ligands by its first dose": [2.2, 3.8, 4.7, 4.9, 4.9, 5.0, 5.5], "at_400_°C_where_the_cycles_give_no_growth": {"left_on_each_nm2": {"Si*": 16, "cyclo[CCCHCHCH]*": 4.3}, "most_limiting_step": "The face is still slowly filling with C, of which the doses remove less than they bring."}}, "RPBE": {"outcomes": {"50 to 650 °C": "no growth of PtSi"}, "°C": [100, 150, 200, 250, 300, 350, 400], "Pt in a cycle": [0, 0, 0, 0, 0, 0, 0], "Si in a cycle": [0, 0, 0, 0, 0, 0, 0], "Pt from the precursor alone, with no sink for its carbon": [0, 0, 0, 0, 0, 0, 0], "Pt from the precursor alone, if its residues can form solids, and its carbon graphite, with no barrier": [0, 0, 0, 0, 0, 0, 0], "C left in broken ligands by its first dose": [0, 0, 0, 0, 0, 0, 0], "at_400_°C_where_the_cycles_give_no_growth": {"left_on_each_nm2": {"Si*": 10}, "most_limiting_step": "Pt(CH3)3(Cp)* → Pt(CH3)2(Cp)* + CH3*, in the dose and purge of Pt(CH3)3Cp. Its barrier on the bare face is 0.52 eV. Made ten times faster both ways, it raises the growth a few cycles later from 6.3e-06 to 4.2e-05, the most of 17 tried that pile up no residue. Over the last 20 of 200 more cycles the mean growth is 4.2e-05 with that haste, and 6.3e-06 without."}}, "rev-vdW-DF2, if every adsorbate crowds every other": {"50 to 225 °C": "no growth of PtSi", "250 to 275 °C": "no growth of PtSi, with solid C favoured", "300 °C": "no growth of PtSi, with solid SiC favoured", "325 to 650 °C": "no growth of PtSi"}}, "one_simulated_cycle": {"about": "Cycle 100 of rev-vdW-DF2's simulation at 400 °C, on each nm². Only the largest amounts are given.", "doses": [{"dose": "Pt(CH3)3Cp", "gases_given_off_less_taken_up": {"H2(g)": 0.013, "Pt(CH3)3Cp(g)": -0.0083, "C2H4(g)": 0.0077}, "left_after_its_purge": {"Si*": 16, "cyclo[CCCHCHCH]*": 3.2}, "change_in_solids": {}}, {"dose": "SiH3N(CH3)2", "gases_given_off_less_taken_up": {"H2(g)": 0.025, "SiH3N(CH3)2(g)": -0.0083, "CH3NCH2(g)": 0.0082}, "left_after_its_purge": {"Si*": 16, "cyclo[CCCHCHCH]*": 3.2}, "change_in_solids": {}}], "atoms_still_piling_up_in_each_cycle": {"C": 0.04, "H": 0.024}}, "simulated_window_up_to_400_°C": {"rev-vdW-DF2": "none", "r²SCAN+rVV10": "none", "optB88-vdW": "none", "RPBE": "none", "agreement": "No functional has one.", "rev-vdW-DF2, if every adsorbate crowds every other": "none"}}